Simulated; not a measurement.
{"formula": "MgZrZnAl", "space_group": "Pmmm", "property": "electric field gradients and quadrupole couplings", "method": {"name": "r²SCAN", "program": "dft", "known_error": "In our tests on 74 crystals, 83 quadrupole couplings of various elements lay typically 10% from the measured ones, and within 25% four times in five, though small ones can be far off."}, "notes": ["The gradients are for atoms at rest. Vzz is the tensor's principal value of largest size. A coupling is the size of eQVzz/h, for the isotope's tabulated quadrupole moment Q (Stone, IAEA, INDC(NDS)-0833, 2021)."], "caution": "Some of these results are doubtful; see the notes after them.", "structure": {"cell": {"a": 4.013, "b": 4.162, "c": 4.321}, "sites": [["Mg", "1a", 0, 0, 0], ["Zr", "1g", 0, 0.5, 0.5], ["Zn", "1f", 0.5, 0.5, 0], ["Al", "1d", 0.5, 0, 0.5]], "relaxed_in": "r²SCAN", "starting_structure": "a calculated one from the Alexandria database"}, "values": {"sites": {"Mg": {"Vzz_1e21_V_per_m2": 1.5, "asymmetry": 0.2, "isotope": "25Mg", "quadrupole_coupling_size_MHz": 7.2, "highest_NQR_line_MHz": 2.14}, "Zr": {"Vzz_1e21_V_per_m2": -2.54, "asymmetry": 0.6, "isotope": "91Zr", "quadrupole_coupling_size_MHz": 10.8, "highest_NQR_line_MHz": 3.06}, "Zn": {"Vzz_1e21_V_per_m2": 4.95, "asymmetry": 0.28, "isotope": "67Zn", "quadrupole_coupling_size_MHz": 14.6, "highest_NQR_line_MHz": 4.31}, "Al": {"Vzz_1e21_V_per_m2": 2.94, "asymmetry": 0.42, "Vzz_axis": "along c", "isotope": "27Al", "quadrupole_coupling_size_MHz": 10.4, "highest_NQR_line_MHz": 3.03}}}, "ground_state": {"method": "r²SCAN", "program": "dft", "energy_above_hull_meV_per_atom": 55, "magnetic_order": "none"}, "notes_on_the_results": {"notes": ["By Löwdin's projections, Al's p orbital along the axis of Vzz holds 0.94 electrons, and the two across it 1.00 each on average. These counts move charge from anions to cations, so they compare only between sites with like neighbours, and to about 0.03 electron. In our tests an imbalance of under 0.2 electron followed the gradient poorly.", "At Mg, Zr and Zn, a coarser mesh of k-points may change the gradient by up to a quarter, or by 0.04 × 10²¹ V/m² where it is small."]}, "run_times": {"this_property": ["r²SCAN single point with electric field gradients, 2 runs (4 atoms): 10 s (5,460 k-points) and 16 s (13,680 k-points) on 16 vCPUs (AMD EPYC).", "r²SCAN single point (4 atoms, 2,904 k-points): 28 s on 4 vCPUs (AMD EPYC).", "Together these used 8.8 vCPU-minutes."]}}